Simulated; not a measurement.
{"formula": "In4Ga5Sn2", "space_group": "P2/m", "property": "relaxed structure and formation energy", "method": {"name": "r²SCAN", "program": "dft", "known_error": "On alloys and other crystals with few anions or none in our tests, it missed measured formation enthalpies by 0.05 eV per atom and volumes by 1.5% on average. Its competing phases and elements may have used any of our builds. Put on one zero, their energies agreed within 0.13 meV per atom in nine of ten, but about one magnetic run in fifty ended in another state."}, "notes": ["The values with spin–orbit coupling rest on a further run, with no atom moved. All the others leave it out.", "The hull is built from a list of measured and predicted phases of these elements, in the same method. Most of those were relaxed by a learned potential and then loosely by DFT, which in a few left the potential's cell as it was.", "The states at the Fermi level are averaged over about 0.1 eV.", "A label such as In1 counts that element's sites, in the structure's order.", "The formation energy is relative to tetragonal In, α-Ga and grey Sn.", "Our list of phases has no other structure of this formula, so none was compared.", "r²SCAN puts grey tin, the reference for Sn, about 0.1 eV per atom too far below white tin, the metal (against the real difference in Mehl et al., arXiv:2010.07168). So a metal's formation energy can be about 0.1 eV too high for each Sn atom, as our fit to measured intermetallics also finds, with a wide scatter. That changes its energy above the hull only where elemental Sn is a competing phase."], "values": {"formation_energy_eV_per_atom": 0.108, "energy_above_hull_meV_per_atom": 108, "cohesive_energy_eV_per_atom": 2.65, "band_gap_eV": 0.0, "states_at_fermi_level_per_eV_per_atom": 0.39, "unenhanced_sommerfeld_coefficient_mJ_per_K2_per_mol_of_atoms": 0.91, "density_g_per_cm3": 6.61, "volume_Å3_per_atom": 23.86, "magnetic_order": "none", "formation_energy_with_spin_orbit_eV_per_atom": 0.109, "band_gap_with_spin_orbit_eV": 0.0, "states_at_fermi_level_with_spin_orbit_per_eV_per_atom": 0.38, "dimensions_of_bonding": 3, "is_polar": false, "nearest_neighbours_Å": {"Ga–Ga": 2.61, "Ga–Sn": 2.79, "In–Ga": 2.84}, "neighbours": {"In1": "8 Ga at 3.00 to 3.27 Å and 2 Sn at 3.34 Å", "In2": "4 Ga (2 at 2.84 and 2 at 3.08 Å), 1 In at 3.11 Å and 4 Sn (2 at 3.20 and 2 at 3.42 Å)", "Ga1": "4 Ga (2 at 2.61 and 2 at 2.73 Å) and 4 In at 3.00 Å", "Ga2": "2 Ga at 2.61 and 3.04 Å, 2 Sn at 2.79 and 3.02 Å and 4 In (2 at 2.84 and 2 at 3.16 Å)", "Ga3": "3 Ga (1 at 2.69, 1 at 2.73 and 1 at 3.04 Å), 1 Sn at 2.92 Å and 6 In (4 at 3.08 and 2 at 3.27 Å)", "Sn": "3 Ga (1 at 2.79, 1 at 2.92 and 1 at 3.02 Å) and 6 In (2 at 3.20, 2 at 3.34 and 2 at 3.42 Å)"}, "shortest_distances_of_other_pairs_Å": {"Sn–Sn": 3.98}, "lowest_mixture_of_other_formulas": [{"formula": "Ga", "share_of_atoms": 0.455}, {"formula": "In", "share_of_atoms": 0.364}, {"formula": "Sn", "share_of_atoms": 0.182}], "energy_above_that_mixture_meV_per_atom": 108}, "structure": {"cell": {"a": 6.811, "b": 4.272, "c": 9.246, "beta": 102.7}, "sites": [["In", "2m", 0.2306, 0, 0.8808], ["In", "2m", 0.3587, 0, 0.3434], ["Ga", "1b", 0, 0.5, 0], ["Ga", "2n", 0.077, 0.5, 0.2894], ["Ga", "2n", 0.405, 0.5, 0.1129], ["Sn", "2n", 0.2837, 0.5, 0.6144]], "relaxed_in": "r²SCAN", "before_relaxation": {"source": "a calculated one from the Alexandria database", "space_group": "P2/m", "cell": {"a": 6.726, "b": 4.298, "c": 9.594, "beta": 101.77}, "sites": [["In", "2m", 0.2391, 0, 0.8798], ["In", "2m", 0.346, 0, 0.3342], ["Ga", "1b", 0, 0.5, 0], ["Ga", "2n", 0.0532, 0.5, 0.2877], ["Ga", "2n", 0.4092, 0.5, 0.1177], ["Sn", "2n", 0.2977, 0.5, 0.5953]]}}, "notes_on_the_results": {"notes": ["DFT reaches this structure both by itself and after a learned potential has taken the relaxation's first steps. No distortion of lower symmetry was looked for, except any that an order of spins or orbitals brings, so the crystal may be unstable against one.", "No moments survive from a start with parallel spins."]}, "run_times": {"relaxation_and_ground_state": ["The learned potential PET-MAD, first guess at the structure, which DFT may not use (11 atoms): 11 s on 4 vCPUs (Intel Xeon).", "r²SCAN single point, 4 runs (11 atoms): from 13 s (120 k-points, light settings) to 15 s (36 k-points, spin-polarised) on 4 vCPUs (AMD EPYC), summing to 56 s.", "r²SCAN single point, 4 runs (11 atoms): from 8 s (120 k-points, spin-polarised, light settings) to 13 s (320 k-points) on 16 vCPUs (AMD EPYC), summing to 42 s.", "r²SCAN relaxation, 5 runs (11 atoms): from 10 s (60 k-points, 6 steps) to 44 s (320 k-points, 10 steps) on 16 vCPUs (AMD EPYC), summing to 2.2 min.", "r²SCAN single point with band energies (11 atoms, 180 k-points, bands at 226 k-points): 17 s on 16 vCPUs (AMD EPYC).", "r²SCAN single point with density of states (11 atoms, 80 k-points, 640-point k-mesh for the density of states): 8 s on 16 vCPUs (AMD EPYC).", "r²SCAN+SOC single point with density of states (11 atoms, 80 k-points, 640-point k-mesh for the density of states): 42 s on 16 vCPUs (AMD EPYC).", "Together these used 69 vCPU-minutes."]}}